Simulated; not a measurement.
{"formula": "HfCoP", "space_group": "P2_1/m", "property": "plasma frequency and Fermi velocity", "method": {"name": "r²SCAN", "program": "The DFT code and BoltzTraP2 26.3.1", "known_error": "In our tests on 28 metals, its plasma frequencies missed the measured ones by 13% in the median and were mostly too high, most of all in the magnets Fe and FeSn, at 1.7 and 2.6 times the measured."}, "notes": ["BoltzTraP2 interpolated the bands from 637 irreducible k-points. The sums over the Fermi surface are at 300 K, without spin–orbit coupling. The plasma frequency is Drude's, unscreened. All electrons are taken to have one mean free path λ, which isn't calculated. Correlations that make electrons heavier are left out.", "The remaining notes are on the crystal's structure and ground state.", "r²SCAN puts the magnetic metals Cr, Fe and Co too low in energy beside many of their compounds, so one that has been made can seem unstable, most of all where that element is among its competing phases."], "caution": "The crystal's structure or ground state is in some doubt; see the notes after the results.", "structure": {"cell": {"a": 6.179, "b": 3.67, "c": 10.657, "beta": 90.16}, "sites": [["Hf", "2e", 0.0211, 0.25, 0.1221], ["Hf", "2e", 0.1555, 0.25, 0.4226], ["Hf", "2e", 0.5227, 0.25, 0.2066], ["Co", "2e", 0.1403, 0.25, 0.7054], ["Co", "2e", 0.5065, 0.25, 0.5901], ["Co", "2e", 0.641, 0.25, 0.9587], ["P", "2e", 0.2717, 0.25, 0.9241], ["P", "2e", 0.7259, 0.25, 0.4147], ["P", "2e", 0.771, 0.25, 0.7486]], "relaxed_in": "r²SCAN", "starting_structure": "a calculated one from the Alexandria database"}, "values": {"plasma_frequency_eV": 1.89, "rms_fermi_velocity_1e5_m_per_s": 2.43, "resistivity_times_mean_free_path_1e-16_ohm_m2": 35.6, "lowest_plasma_frequency_eV": 1.51, "highest_plasma_frequency_eV": 2.48, "resistivity_times_mean_free_path_along_best_axis_1e-16_ohm_m2": 22.6, "resistivity_times_mean_free_path_along_worst_axis_1e-16_ohm_m2": 53.6}, "ground_state": {"method": "r²SCAN", "program": "dft", "energy_above_hull_meV_per_atom": 33, "magnetic_order": "none"}, "notes_on_the_results": {"notes": ["The plasma frequency is 2.48 eV along b, 1.53 at 26° from the normal to the bc plane and 1.51 at 4° from [10−1], with a root mean square of 1.89. On their own k-mesh, these sums have 0.31 states per eV and atom at the Fermi level.", "The resistivity times λ is 22.6 × 10⁻¹⁶ Ω m² along b, 47.1 at 29° from the normal to the bc plane and 53.6 along [10−1], with a harmonic mean of 35.6.", "The remaining notes are on the crystal's structure and ground state.", "The crystal lies 33 meV per atom above another structure of this formula, one from the Materials Project in space group Pnma."]}, "run_times": {"this_property": ["r²SCAN single point with band energies, 5 runs (18 atoms, 192 k-points): from 25 s (bands at 95 k-points) to 2.4 min (bands at 320 k-points) on 16 vCPUs (Intel Xeon), summing to 6.8 min.", "BoltzTraP2, band interpolation and Boltzmann transport, 3 runs (18 atoms, 7 bands): from 3 s (95 irreducible k-points) to 4 s (637 irreducible k-points) on 4 vCPUs (AMD EPYC), summing to 10 s.", "Together these used 1.8 vCPU-hours."]}}